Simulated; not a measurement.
{"formula": "YZr2Ni", "space_group": "P4mm", "property": "electric field gradients and quadrupole couplings", "method": {"name": "r²SCAN", "program": "our DFT code", "known_error": "In our tests on 74 crystals, 83 quadrupole couplings of various elements lay typically 10% from the measured ones, and within 25% four times in five, though small ones can be far off."}, "notes": ["The gradients are for atoms at rest. Vzz is the tensor's principal value of largest size. A coupling is the size of eQVzz/h, for the isotope's tabulated quadrupole moment Q (Stone, IAEA, INDC(NDS)-0833, 2021). A site's number counts its element's sites in the structure's order.", "The gradient at Ni is less sure than the known error says. In our repeats of gradients over 0.3 × 10²¹ V/m² that passed our other checks, our DFT code's and VASP's sizes differed by over a quarter at 17 of 48 sites of Ni and 12 of 44 of Ir, against 4% of all others."], "caution": "Some of these results are doubtful; see the notes after them.", "values": {"sites": {"Y": {"Vzz_1e21_V_per_m2": -9.25, "asymmetry": 0.0}, "Zr1": {"Vzz_1e21_V_per_m2": 3.6, "asymmetry": 0.0, "isotope": "91Zr", "quadrupole_coupling_size_MHz": 15.3, "highest_NQR_line_MHz": 4.6}, "Zr2": {"Vzz_1e21_V_per_m2": -1.44, "asymmetry": 0.0, "isotope": "91Zr", "quadrupole_coupling_size_MHz": 6.12, "highest_NQR_line_MHz": 1.84}, "Ni": {"Vzz_1e21_V_per_m2": -3.37, "asymmetry": 0.0, "Vzz_axis": "along c", "isotope": "61Ni", "quadrupole_coupling_size_MHz": 13.2, "highest_NQR_line_MHz": 6.6}}}, "structure": {"cell": {"a": 3.249, "c": 8.26}, "sites": [["Y", "1a", 0, 0, 0], ["Zr", "1a", 0, 0, 0.4042], ["Zr", "1b", 0.5, 0.5, 0.6606], ["Ni", "1b", 0.5, 0.5, 0.2348]], "relaxed_in": "r²SCAN", "starting_structure": "a calculated one from the Alexandria database"}, "ground_state": {"method": "r²SCAN", "program": "our DFT code", "energy_above_hull_meV_per_atom": 94, "magnetic_order": "none"}, "notes_on_the_results": {"notes": ["By Löwdin's projections, Ni's d orbitals hold 8.86 electrons, and dxy + dx²−y² − (dxz + dyz)/2 − dz² is −0.02, with z along the axis of Vzz. These counts move charge from anions to cations, so they compare only between sites with like neighbours, and to about 0.03 electron. A positive imbalance makes Vzz more positive, but uneven p orbitals, which aren't counted, often outweigh it.", "At Y, Zr1 and Zr2, a coarser mesh of k-points may change the gradient by up to a quarter, or by 0.04 × 10²¹ V/m² where it is small."]}, "run_times": {"this_property": ["Our DFT code, r²SCAN single point with electric field gradients (4 atoms, 11,250 k-points): 23 s on 16 vCPUs (AMD EPYC).", "Our DFT code, r²SCAN single point with electric field gradients (4 atoms, 4,536 k-points): 38 s on 4 vCPUs (AMD EPYC).", "Our DFT code, r²SCAN single point (4 atoms, 2,400 k-points): 32 s on 4 vCPUs (AMD EPYC).", "Together these used 11 vCPU-minutes."]}}